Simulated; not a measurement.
{"material": "amorphous Si₀.₆Ge₀.₄O₂ on monolayer MoS₂", "family": "amorphous insulators on monolayer channels", "design": {"channel": "MoS2", "host": "Si", "guest": "Ge", "share": 0.4, "nitrogen": 0}, "what": "one cell of amorphous Si₀.₆Ge₀.₄O₂", "formula": "Ge15O76Si23", "method": "Quenched from the melt with the learned potential PET-MAD, which also gave the vibrations, and relaxed with its cell in r²SCAN (our DFT code). The gap with vibrations is from one snapshot, so its difference from the gap at rest is noisy. A gap is at Γ. It passes over one filled level for every 20 anions, and up to as many empty ones that are spread over fewer than ten atoms. The optical permittivity is from r²SCAN in VASP.", "check_against_measurements": {"summary": "This method failed its check, against 20 barriers for holes by photoemission on MoS₂ and WS₂ of one or more layers. A change of insulator was 1.31 eV off (root mean square), where 0.5 was allowed and predicting no change gives 1.28. The values were 1.0 eV off, and the worst, one each of TiO₂ and ZnO, 2.5 eV. Three changes of channel on silica were 0.95 eV off, against 0.57. Six conduction edges by internal photoemission were from 0.4 eV too low to 1.4 eV too high. These figures are from before hydrogen was tethered to the anions in the melt. The channel's gap, which the barrier for electrons subtracts, is unchecked, as are the density, the permittivity and the bonds.", "properties": {}}, "caveats": ["By our own rule, a cell is partly crystallised if its cations' strongest Bragg peak is over half a perfect crystal's. Glassy ones have 0.15 to 0.4 of it, and some lie between.", "The hybrid's gaps of these glasses can miss those of real films by about 2 eV either way. Silica's is 9.9 eV against a measured 8.9 (Afanas'ev and Stesmans, 2000)."], "quench_ps": 13.8, "partly_crystallised": false, "density_g_cm3": 2.869, "optical_permittivity_zz": 2.293, "gap_ev": {"r2scan": 4.74, "hse06": 5.982, "dielectric_dependent_pbe0": 8.793, "dielectric_dependent_pbe0_with_vibrations": 8.559}, "cations": {"Ge": {"anions_around": 4.067, "median_bond_angstrom": 1.745}, "Si": {"anions_around": 4.0, "median_bond_angstrom": 1.622}}, "largest_force_left_ev_angstrom": 0.035, "structure_from_learned_potential": {"lattice_angstrom": [[12.017, 0.0, 0.0], [0.0, 12.017, 0.0], [0.0, 0.0, 12.017]], "sites_fractional": [["O", 0.6558, 0.2038, 0.2373], ["O", 0.5003, 0.5731, 0.3094], ["O", 0.536, 0.4513, 0.9325], ["Si", 0.369, 0.5651, 0.3513], ["O", 0.358, 0.2444, 0.1032], ["Si", 0.2557, 0.912, 0.0857], ["Si", 0.7958, 0.3294, 0.7101], ["O", 0.8117, 0.3616, 0.254], ["O", 0.5041, 0.8496, 0.2463], ["O", 0.5374, 0.8501, 0.7253], ["O", 0.7747, 0.2535, 0.8244], ["O", 0.9658, 0.485, 0.9384], ["O", 0.2995, 0.0356, 0.0549], ["O", 0.6099, 0.0135, 0.3427], ["O", 0.3023, 0.4568, 0.3105], ["Si", 0.8455, 0.492, 0.2492], ["Ge", 0.2367, 0.5223, 0.5594], ["Si", 0.5313, 0.5871, 0.939], ["O", 0.986, 0.1332, 0.2367], ["Si", 0.8579, 0.155, 0.773], ["O", 0.9357, 0.5027, 0.15], ["Ge", 0.0143, 0.8611, 0.6858], ["Ge", 0.1022, 0.2205, 0.7763], ["Si", 0.8877, 0.8084, 0.4586], ["O", 0.271, 0.9044, 0.2202], ["O", 0.4123, 0.9666, 0.4127], ["O", 0.4005, 0.6162, 0.9494], ["O", 0.7765, 0.7323, 0.4521], ["Si", 0.6247, 0.7508, 0.7502], ["O", 0.3273, 0.8137, 0.0294], ["O", 0.6944, 0.3268, 0.4298], ["O", 0.342, 0.6935, 0.3074], ["Ge", 0.3135, 0.7255, 0.9164], ["O", 0.1186, 0.2116, 0.6331], ["O", 0.3545, 0.8921, 0.6059], ["O", 0.4426, 0.0672, 0.2165], ["Si", 0.1454, 0.6496, 0.7531], ["O", 0.8993, 0.5243, 0.3691], ["Ge", 0.9666, 0.0369, 0.3506], ["O", 0.1279, 0.242, 0.0659], ["O", 0.2092, 0.4475, 0.1187], ["Ge", 0.488, 0.7247, 0.3181], ["O", 0.0357, 0.573, 0.7554], ["O", 0.2449, 0.5852, 0.689], ["O", 0.6627, 0.5386, 0.4885], ["Si", 0.1807, 0.446, 0.2503], ["Si", 0.176, 0.863, 0.3077], ["Ge", 0.1087, 0.2056, 0.2091], ["Ge", 0.2485, 0.3265, 0.0469], ["O", 0.8016, 0.1412, 0.3502], ["O", 0.579, 0.6528, 0.8315], ["O", 0.0804, 0.988, 0.6674], ["Si", 0.7023, 0.0793, 0.2732], ["O", 0.349, 0.5763, 0.4848], ["Si", 0.7433, 0.2686, 0.3206], ["Si", 0.9905, 0.4592, 0.8091], ["O", 0.8146, 0.6252, 0.014], ["O", 0.7312, 0.8045, 0.8097], ["O", 0.1256, 0.8937, 0.0501], ["O", 0.391, 0.201, 0.6457], ["O", 0.6603, 0.6952, 0.6345], ["O", 0.7535, 0.9995, 0.18], ["O", 0.2361, 0.0524, 0.5064], ["O", 0.8026, 0.0328, 0.7729], ["Si", 0.6648, 0.674, 0.5026], ["Ge", 0.0435, 0.7948, 0.1187], ["O", 0.2978, 0.3842, 0.9244], ["O", 0.9925, 0.7299, 0.4203], ["O", 0.598, 0.6222, 0.0508], ["O", 0.8611, 0.222, 0.6515], ["O", 0.8749, 0.923, 0.3841], ["Si", 0.4871, 0.9734, 0.303], ["O", 0.8021, 0.9336, 0.9847], ["Ge", 0.026, 0.5901, 0.3985], ["O", 0.0988, 0.5398, 0.514], ["Si", 0.7173, 0.6515, 0.1039], ["O", 0.9089, 0.8439, 0.5878], ["O", 0.2273, 0.1696, 0.8328], ["Si", 0.4096, 0.8913, 0.7276], ["O", 0.1165, 0.7604, 0.682], ["O", 0.9831, 0.1506, 0.8259], ["O", 0.9194, 0.8584, 0.1555], ["O", 0.5065, 0.3792, 0.521], ["O", 0.0866, 0.9598, 0.3233], ["Si", 0.3349, 0.121, 0.1557], ["O", 0.1154, 0.7619, 0.2407], ["O", 0.2699, 0.3809, 0.5666], ["Ge", 0.1076, 0.0862, 0.5631], ["O", 0.8784, 0.4309, 0.7401], ["Si", 0.6384, 0.4095, 0.5204], ["O", 0.4315, 0.4207, 0.7345], ["O", 0.1123, 0.5551, 0.2875], ["O", 0.9984, 0.1088, 0.4723], ["O", 0.2321, 0.1347, 0.2438], ["O", 0.9562, 0.8581, 0.8193], ["Si", 0.9375, 0.5719, 0.0346], ["Ge", 0.4334, 0.3697, 0.8705], ["Si", 0.3073, 0.939, 0.4906], ["Ge", 0.8226, 0.908, 0.8452], ["O", 0.4564, 0.2252, 0.868], ["Ge", 0.4018, 0.3434, 0.615], ["O", 0.2311, 0.8446, 0.4298], ["O", 0.3425, 0.8004, 0.7977], ["O", 0.1839, 0.6726, 0.881], ["O", 0.6924, 0.378, 0.6411], ["O", 0.5612, 0.7395, 0.4439], ["O", 0.7173, 0.7841, 0.1316], ["O", 0.0246, 0.6741, 0.0428], ["Ge", 0.3644, 0.1508, 0.7814], ["O", 0.7436, 0.5765, 0.2149], ["O", 0.0829, 0.3613, 0.8048], ["Si", 0.7968, 0.8919, 0.1117], ["O", 0.1155, 0.3322, 0.2842], ["O", 0.4019, 0.0125, 0.7857]]}, "structure_after_r2scan": {"lattice_angstrom": [[12.056, 0.175, -0.085], [0.175, 11.639, 0.226], [-0.085, 0.226, 12.179]], "sites_fractional": [["O", 0.6491, 0.2124, 0.2437], ["O", 0.4981, 0.5625, 0.328], ["O", 0.5353, 0.4407, 0.9368], ["Si", 0.3642, 0.5564, 0.3582], ["O", 0.3547, 0.2554, 0.1022], ["Si", 0.2504, 0.9176, 0.0794], ["Si", 0.796, 0.3351, 0.7198], ["O", 0.8086, 0.3642, 0.2581], ["O", 0.5016, 0.8438, 0.2512], ["O", 0.5421, 0.8482, 0.7201], ["O", 0.7782, 0.2475, 0.8282], ["O", 0.9731, 0.4859, 0.9466], ["O", 0.2968, 0.044, 0.0496], ["O", 0.6146, 0.0064, 0.3346], ["O", 0.3038, 0.447, 0.3112], ["Si", 0.8487, 0.4952, 0.2517], ["Ge", 0.2307, 0.5077, 0.5661], ["Si", 0.5341, 0.5808, 0.9411], ["O", 0.9822, 0.14, 0.2254], ["Si", 0.8632, 0.1514, 0.7729], ["O", 0.9402, 0.5027, 0.1561], ["Ge", 0.0142, 0.8613, 0.6788], ["Ge", 0.0997, 0.2169, 0.7716], ["Si", 0.8865, 0.8099, 0.459], ["O", 0.2689, 0.9033, 0.2122], ["O", 0.415, 0.9769, 0.4092], ["O", 0.4052, 0.6161, 0.9574], ["O", 0.7741, 0.7368, 0.4536], ["Si", 0.6299, 0.7443, 0.7509], ["O", 0.3185, 0.8214, 0.0142], ["O", 0.6988, 0.3193, 0.4378], ["O", 0.3394, 0.6899, 0.3097], ["Ge", 0.3131, 0.7237, 0.9112], ["O", 0.1107, 0.2194, 0.6295], ["O", 0.3582, 0.9024, 0.6036], ["O", 0.4441, 0.0679, 0.2092], ["Si", 0.1445, 0.6453, 0.7528], ["O", 0.9013, 0.5212, 0.3707], ["Ge", 0.9628, 0.0461, 0.3452], ["O", 0.124, 0.2555, 0.0604], ["O", 0.2061, 0.4616, 0.121], ["Ge", 0.4835, 0.7182, 0.3296], ["O", 0.0287, 0.5802, 0.7599], ["O", 0.2378, 0.5674, 0.694], ["O", 0.6687, 0.5371, 0.4884], ["Si", 0.1814, 0.4477, 0.2517], ["Si", 0.1781, 0.8689, 0.3057], ["Ge", 0.1059, 0.2092, 0.2005], ["Ge", 0.2431, 0.3414, 0.045], ["O", 0.8035, 0.1356, 0.3416], ["O", 0.581, 0.6446, 0.8316], ["O", 0.077, 0.9914, 0.656], ["Si", 0.7003, 0.0805, 0.2652], ["O", 0.3345, 0.5691, 0.4873], ["Si", 0.7408, 0.2698, 0.3244], ["Si", 0.9854, 0.4637, 0.8171], ["O", 0.8201, 0.6312, 0.0152], ["O", 0.7335, 0.7966, 0.815], ["O", 0.1184, 0.9045, 0.0511], ["O", 0.4082, 0.1872, 0.6566], ["O", 0.6694, 0.6889, 0.6385], ["O", 0.7477, 0.0116, 0.1638], ["O", 0.2344, 0.0647, 0.4998], ["O", 0.8065, 0.0289, 0.7609], ["Si", 0.6675, 0.6748, 0.5076], ["Ge", 0.042, 0.8008, 0.1224], ["O", 0.2934, 0.3955, 0.9212], ["O", 0.9923, 0.727, 0.4283], ["O", 0.6048, 0.6151, 0.0481], ["O", 0.8686, 0.2333, 0.6585], ["O", 0.8772, 0.926, 0.379], ["Si", 0.4889, 0.9727, 0.3009], ["O", 0.8119, 0.9395, 0.9748], ["Ge", 0.0261, 0.584, 0.4049], ["O", 0.092, 0.5202, 0.5212], ["Si", 0.7195, 0.657, 0.0988], ["O", 0.9054, 0.8459, 0.5858], ["O", 0.227, 0.1658, 0.8268], ["Si", 0.4121, 0.8846, 0.7243], ["O", 0.1214, 0.7597, 0.6749], ["O", 0.9882, 0.1385, 0.8254], ["O", 0.9132, 0.8589, 0.1558], ["O", 0.5102, 0.3754, 0.5249], ["O", 0.0882, 0.9692, 0.3256], ["Si", 0.3335, 0.1254, 0.1503], ["O", 0.1114, 0.7679, 0.2462], ["O", 0.2762, 0.3644, 0.5741], ["Ge", 0.1046, 0.0965, 0.5539], ["O", 0.8674, 0.4422, 0.7568], ["Si", 0.641, 0.4058, 0.5236], ["O", 0.4362, 0.4141, 0.7377], ["O", 0.1165, 0.5578, 0.2985], ["O", 0.9959, 0.1231, 0.4613], ["O", 0.231, 0.1346, 0.2359], ["O", 0.9601, 0.8503, 0.8116], ["Si", 0.9435, 0.5746, 0.0395], ["Ge", 0.4295, 0.3656, 0.8752], ["Si", 0.3103, 0.9489, 0.4861], ["Ge", 0.8267, 0.9014, 0.8398], ["O", 0.4487, 0.2153, 0.8811], ["Ge", 0.4115, 0.3344, 0.6214], ["O", 0.2399, 0.8512, 0.4255], ["O", 0.3509, 0.7799, 0.7847], ["O", 0.1852, 0.6693, 0.8777], ["O", 0.6904, 0.3784, 0.647], ["O", 0.557, 0.7394, 0.4526], ["O", 0.7104, 0.7945, 0.116], ["O", 0.0295, 0.6779, 0.048], ["Ge", 0.3657, 0.1413, 0.789], ["O", 0.7484, 0.5869, 0.2151], ["O", 0.0748, 0.3591, 0.8055], ["Si", 0.795, 0.8999, 0.1014], ["O", 0.1134, 0.3326, 0.2799], ["O", 0.397, 0.9963, 0.7984]]}, "run_times": ["r²SCAN and HSE06 on the channel in our DFT code, 2 runs (3 to 12 atoms): 8 to 30 s each on 16 vCPUs (AMD EPYC, Intel Xeon).", "melt, quench and vibrations of the glass with PET-MAD, 6 runs (114 atoms): 1,279 to 2,424 s each on 4 vCPUs (AMD EPYC, Intel Xeon).", "r²SCAN relaxation of the glass in our DFT code, 6 runs (114 atoms): 92 to 279 s each on 16 vCPUs (AMD EPYC, Intel Xeon).", "levels of the glass in our DFT code, once with HSE06 and twice with dielectric-dependent PBE0, 6 runs (114 atoms): 265 to 495 s each on 16 vCPUs (AMD EPYC, Intel Xeon).", "melt and quench of the film with PET-MAD, 16 runs (138 atoms): 881 to 2,428 s each on 4 vCPUs (AMD EPYC, Intel Xeon).", "relaxation of the sheet on the film with PET-MAD and D3, 16 runs (174 atoms): 375 to 649 s each on 4 vCPUs (AMD EPYC, Intel Xeon).", "r²SCAN+rVV10 relaxation of the stack in our DFT code, 16 runs (174 atoms): 62 to 186 s each on 16 vCPUs (AMD EPYC, Intel Xeon)."]}